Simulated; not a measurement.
{"formula": "C34H18O2", "space_group": "C2", "property": "spin–orbit splittings at the band edges", "method": {"name": "r²SCAN with spin–orbit coupling", "program": "dft", "known_error": "In our tests on 11 semiconductors with no atom heavier than tellurium, r²SCAN's split-off energies were typically 5% under the measured ones (in Carrier and Wei, arXiv:cond-mat/0403409), while its gaps are usually too narrow, and its spin splittings have had only one test against measurement (Sakano et al., arXiv:1205.3005)."}, "notes": ["The bands, and so the gap, were made self-consistent with spin–orbit coupling, with no atom moved.", "Coordinates of k are in the reciprocal axes of the conventional cell."], "caution": "The crystal's structure or ground state is in some doubt; see the notes after the results.", "values": {"r²SCAN_gap_without_the_coupling_eV": 1.83, "r²SCAN_gap_with_the_coupling_eV": 1.83, "valence_top_at": "zone-boundary point k = (1, 0, −0.5)", "conduction_bottom_at": "near k = (1, 0.39, −0.5)", "valence_spin_splitting_meV": 0, "valence_spin_splitting_coefficient_α_eV_Å": "under 0.05", "conduction_spin_splitting_meV": 0}, "structure": {"cell": {"a": 13.468, "b": 6.372, "c": 12.624, "beta": 102.21}, "sites": [["C", "4c", 0.0208, 0, 0.1346], ["C", "4c", 0.0533, 0.3143, 0.031], ["C", "4c", 0.0534, 0.838, 0.2058], ["C", "4c", 0.0885, 0.1499, 0.1067], ["C", "4c", 0.1119, 0.0588, 0.6084], ["C", "4c", 0.1201, 0.4694, 0.0156], ["C", "4c", 0.1465, 0.8776, 0.5649], ["C", "4c", 0.1574, 0.8187, 0.2486], ["C", "4c", 0.1695, 0.3944, 0.7219], ["C", "4c", 0.1774, 0.4729, 0.3602], ["C", "4c", 0.1836, 0.1943, 0.6656], ["C", "4c", 0.1943, 0.1388, 0.1572], ["C", "4c", 0.2121, 0.6517, 0.3177], ["C", "4c", 0.2225, 0.465, 0.0711], ["C", "4c", 0.2266, 0.9646, 0.225], ["C", "4c", 0.2402, 0.8015, 0.8613], ["C", "4c", 0.2499, 0.3363, 0.4196], ["H", "4c", 0.0004, 0.7252, 0.2264], ["H", "4c", 0.0593, 0.015, 0.9015], ["H", "4c", 0.0315, 0.092, 0.5987], ["H", "4c", 0.0935, 0.5952, 0.9589], ["H", "4c", 0.0928, 0.7665, 0.5195], ["H", "4c", 0.0969, 0.4368, 0.3464], ["H", "4c", 0.1616, 0.7966, 0.8189], ["H", "4c", 0.2249, 0.1937, 0.4527], ["H", "4c", 0.2282, 0.0934, 0.941], ["O", "4c", 0.0882, 0.477, 0.7242]], "relaxed_in": "r²SCAN+rVV10", "starting_structure": "a measured one from the Crystallography Open Database"}, "ground_state": {"method": "r²SCAN+rVV10", "program": "dft", "energy_above_hull_meV_per_atom": 194, "magnetic_order": "none"}, "notes_on_the_results": {"notes": ["Without the coupling, neither edge is a threefold level that lies clear of the other bands, so no split-off energy is given.", "Spins at the valence edge: the band's two branches lie within 1 meV of each other. Near the zone-boundary point k = (1, 0, −0.5) they have no splitting that is linear in k, or one with a coefficient under 0.05 eV Å.", "Spins at the conduction edge: the band's two branches lie within 1 meV of each other. The edge is a valley away from the k-points at which time reversal makes them meet, so it has no linear coefficient.", "The remaining notes are on the crystal's structure and ground state.", "Its volume ends 6% smaller than in the measured structure from which it began. The calculation leaves out thermal and zero-point expansion.", "In our tests on crystals of molecules, so narrow a gap in r²SCAN+rVV10 was typically 25 to 40% narrower than HSE06's, which may itself be too narrow."]}, "run_times": {"this_property": ["r²SCAN single point, 2 runs (54 atoms): 10 s (24 k-points) and 16 s (72 k-points) on 16 vCPUs (AMD EPYC).", "r²SCAN single point with band energies, 3 runs (54 atoms, 24 k-points): from 16 s (bands at 15 k-points) to 31 s (bands at 62 k-points) on 16 vCPUs (AMD EPYC), summing to 69 s.", "r²SCAN+SOC single point with band energies (54 atoms, 24 k-points, with a search for the band edges over many further k-points): 1.9 min on 16 vCPUs (AMD EPYC).", "Together these used 56 vCPU-minutes."]}}